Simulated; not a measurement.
{"guest": "N", "face": "ScSi(010)", "about": "N on the face and between the atoms under it. That bears on whether it gathers at the face of a growing film of ScSi, or is buried in it. The face was cut from the crystal with a = 3.98, b = 9.87, c = 3.66 Å, with Sc outermost.", "coverage": "1 N atom in the cell, or 1.7 on each nm²", "method": "Plane-wave PAW DFT in VASP 6.6.1, with its usual datasets at 450 eV. rev-vdW-DF2 made the structures, from the proposals of the learned potential PET-MAD. RPBE, BEEF-vdW and r²SCAN+rVV10 are single points on those, with all lengths scaled to each one's own lattice. The face is an ideal one, in a small cell with no other defect, and energies are electronic unless they say otherwise. The slab is Sc24Si24, 12.5 Å thick with its lowest 16 atoms held, in a cell of 0.58 nm² by 26.1 Å. Its k-mesh is 3×3 for structures and 4×4 shifted for energies, which are extrapolated from a Gaussian smearing of 0.2 eV, and have a dipole correction. The slab's runs have no spin, and each state was tested for a magnet from one start in rev-vdW-DF2. Against rev-vdW-DF2's, lengths are +1.2% in RPBE, +0.1% in BEEF-vdW, +0.2% in r²SCAN+rVV10. A depth is measured from the surface that a ball of radius 4 Å traces as it rolls over the film's nuclei. An atom is on the face where that is negative, shallow down to 2.15 Å, and deep from there to 4.3 Å.", "search": "PET-MAD relaxed 128 starts of the atom, on the face and under it, and found 12 minima that leave the other atoms on their sites. DFT relaxed the lowest few of each zone. A zone's state is the lowest that ended there. Any structure in which whole planes of the film had slid was set aside, even if lower, since these values are for the unfaulted film. PET-MAD then tried 32 bands between near minima, and 48 pushes of the atom. A top is the highest saddle that DFT converged on the lowest route that was found between two states, and was followed down on both sides. A route may begin at any site on the face whose depth is less than −0.8 Å, since moves along the face are taken to be easier. A lower state or route may exist, and a hop this near the face needn't have the bulk's barrier.", "known_errors": ["Our check against measurements, mostly quoted ones, had only lone atoms in pure metals, with no halogen and only two on a lattice site. It added the interstitials' zero-point energies. For the deepest H's energy against the enthalpy of solution in the bulk, in 14 cases (H), rev-vdW-DF2 was off by a mean 0.11 eV (24% of their mean size), and by 21% in the changes between them, which met our mark. The first figure is 42% in RPBE, 52% in BEEF-vdW and 23% in r²SCAN+rVV10. For the face's state against the deepest, beside the enthalpy of segregation, in 15 cases (C, S, Si and H), rev-vdW-DF2 was off by a mean 0.29 eV (23% of their mean size), and by 56% in the changes between them, which missed our mark. The first figure is 25% in RPBE, 25% in BEEF-vdW and 30% in r²SCAN+rVV10. Those on a lattice site were off by 0.70 eV (50%) and 0.75 eV (79%), against measurements that we had marked beforehand as weak.", "For the barriers against measured ones, most of which are of diffusion in the bulk and were set beside the inner hop's, in 15 cases (C, H, N and O), rev-vdW-DF2 was off by a mean 0.24 eV (18% of their mean size), and by 34% in the changes between them, which missed our mark. The first figure is 17% in RPBE, 19% in BEEF-vdW and 19% in r²SCAN+rVV10.", "In random samples, the differences between a case's states and tops moved by a mean 0.01 eV (1% of their mean size) and at most 0.10 eV, in 174 cases, with two more k-points each way in rev-vdW-DF2. Lone atoms' formation energies then moved by a mean 0.01 eV (1% of their mean size) and at most 0.14 eV, in 171 cases. The Bader charges' grid wasn't tested.", "Our DFT code, a second code with its own datasets, differed on the energies between states and tops by a mean 0.02 eV (1% of their mean size) and at most 0.14 eV, in 122 cases, and in r²SCAN+rVV10 by a mean 0.02 eV (1% of their mean size) and at most 0.15 eV, in 122 cases. It didn't repeat the formation energies.", "On lattice sites, a larger slab moved those differences in rev-vdW-DF2 by a mean 0.11 eV (13% of their mean size) and at most 0.53 eV, in 18 cases, and the formation energies by a mean 0.09 eV (5% of their mean size) and at most 0.59 eV, in 20 cases.", "Between the atoms, a larger slab moved those differences in rev-vdW-DF2 by a mean 0.08 eV (4% of their mean size) and at most 0.37 eV, in 9 cases, and the formation energies by a mean 0.05 eV (4% of their mean size) and at most 0.20 eV, in 9 cases.", "With three times the starts, on the same potential, 1 of 119 states and 1 of 15 tops were new or over 0.05 eV lower."], "states": {"on the face": {"formation_energy_eV": {"from": "NH3 less 3/2 H2, in the gas", "rev-vdW-DF2": -0.08, "RPBE": 0.34, "BEEF-vdW": 0.11, "r²SCAN+rVV10": 0.09, "range": "0.42 eV, 271% of their mean size", "signs": "differ"}, "in_rev-vdW-DF2": {"depth_Å": -1.08, "height_over_the_clean_face's_outermost_atoms_Å": 0.66, "nearest_neighbours_Å": {"Si": [1.97, 1.97], "Sc": [2.08, 2.08]}, "bader_charge_e": -1.85, "largest_move_of_a_film_atom_Å": 0.16, "strain_energy_of_the_film_without_its_guests_on_the_structures_mesh_eV": 0.27, "wavenumbers_cm-1": "337 376 519", "it_and_its_neighbours_Å": "N 0.00 0.00 0.66; Si 0.00 1.74 -0.26; Si 0.00 -1.74 -0.26; Sc -2.01 0.00 0.11; Sc 2.01 0.00 0.11"}}, "shallow": {"formation_energy_eV": {"from": "NH3 less 3/2 H2, in the gas", "rev-vdW-DF2": 0.3, "RPBE": 0.86, "BEEF-vdW": 0.59, "r²SCAN+rVV10": 0.44, "range": "0.56 eV, 102% of their mean size", "signs": "agree"}, "energy_over_that_on_the_face_eV": {"rev-vdW-DF2": 0.38, "RPBE": 0.51, "BEEF-vdW": 0.48, "r²SCAN+rVV10": 0.35, "range": "0.16 eV, 37% of their mean size", "signs": "agree"}, "in_rev-vdW-DF2": {"depth_Å": 1.84, "height_over_the_clean_face's_outermost_atoms_Å": -2.35, "nearest_neighbours_Å": {"Si": [1.73], "Sc": [2.08, 2.08, 2.15]}, "bader_charge_e": -1.95, "largest_move_of_a_film_atom_Å": 0.5, "strain_energy_of_the_film_without_its_guests_on_the_structures_mesh_eV": 1.13, "wavenumbers_cm-1": "319 530 676", "it_and_its_neighbours_Å": "N 0.00 0.00 -2.35; Si 1.69 0.00 -1.96; Sc -0.79 -1.89 -2.71; Sc -0.79 1.89 -2.71; Sc -0.56 0.00 -0.28"}}, "deep": {"formation_energy_eV": {"from": "NH3 less 3/2 H2, in the gas", "rev-vdW-DF2": -0.29, "RPBE": 0.35, "BEEF-vdW": 0.04, "r²SCAN+rVV10": -0.14, "range": "0.64 eV, 312% of their mean size", "signs": "differ"}, "energy_over_that_on_the_face_eV": {"rev-vdW-DF2": -0.21, "RPBE": 0.0, "BEEF-vdW": -0.07, "r²SCAN+rVV10": -0.22, "range": "0.22 eV, 176% of their mean size", "signs": "too near zero to tell"}, "in_rev-vdW-DF2": {"depth_Å": 2.86, "height_over_the_clean_face's_outermost_atoms_Å": -3.21, "nearest_neighbours_Å": {"Si": [1.93], "Sc": [2.12, 2.12, 2.23, 2.32]}, "bader_charge_e": -1.83, "largest_move_of_a_film_atom_Å": 0.22, "strain_energy_of_the_film_without_its_guests_on_the_structures_mesh_eV": 0.45, "wavenumbers_cm-1": "282 433 513", "it_and_its_neighbours_Å": "N 0.00 0.00 -3.21; Si 0.00 -1.54 -2.04; Sc 2.04 0.18 -2.66; Sc -2.04 0.18 -2.66; Sc 0.00 -1.58 -4.79; Sc 0.00 1.79 -4.70"}}}, "barriers": {"rates": "By transition-state theory for one atom, at kT/h over the highest in free energy of the top and the two states, with no tunnelling or count of equivalent paths. Only that atom vibrates, harmonically and as in rev-vdW-DF2, with modes under 50 cm⁻¹ raised to that. At a top it has the two modes across its own motion.", "°C": [200, 300, 400], "from the face to the shallow state": {"route": "PET-MAD's route has 1 saddle. DFT tried the tops of 3 routes.", "inward": {"barrier_eV": {"rev-vdW-DF2": 1.6, "RPBE": 1.69, "BEEF-vdW": 1.71, "r²SCAN+rVV10": 1.67, "range": "0.11 eV, 7% of their mean size"}, "rev-vdW-DF2_zero_point_change_to_the_top_eV": 0.0, "rev-vdW-DF2_prefactor_at_300_°C_per_s": "5.3e+12", "log10_rate_constant_per_s": {"rev-vdW-DF2": [-4.3, -1.3, 0.8], "RPBE": [-5.3, -2.1, 0.1], "BEEF-vdW": [-5.5, -2.3, -0.1], "r²SCAN+rVV10": [-5.0, -1.9, 0.3], "range": [1.2, 1.0, 0.9]}}, "outward": {"barrier_eV": {"rev-vdW-DF2": 1.22, "RPBE": 1.18, "BEEF-vdW": 1.24, "r²SCAN+rVV10": 1.31, "range": "0.13 eV, 11% of their mean size"}, "rev-vdW-DF2_zero_point_change_to_the_top_eV": -0.02, "rev-vdW-DF2_prefactor_at_300_°C_per_s": "6.9e+12", "log10_rate_constant_per_s": {"rev-vdW-DF2": [0.0, 2.3, 3.9], "RPBE": [0.5, 2.7, 4.2], "BEEF-vdW": [-0.1, 2.2, 3.8], "r²SCAN+rVV10": [-1.0, 1.5, 3.2], "range": [1.5, 1.2, 1.0]}}, "top_in_rev-vdW-DF2": {"depth_Å": 0.9, "height_over_the_clean_face's_outermost_atoms_Å": -1.26, "nearest_neighbours_Å": {"Si": [1.74, 1.85], "Sc": [1.98, 2.08]}, "bader_charge_e": -2.07, "largest_move_of_a_film_atom_Å": 0.31, "strain_energy_of_the_film_without_its_guests_on_the_structures_mesh_eV": 0.84, "wavenumbers_cm-1": "468 697", "it_and_its_neighbours_Å": "N 0.00 0.00 -1.26; Si 1.19 0.70 -2.33; Si 0.89 -1.25 -0.22; Sc -1.14 0.67 0.21; Sc -1.04 -1.19 -2.61"}, "minima_on_its_two_sides_in_rev-vdW-DF2": {"outer": {"is": "shallow", "depth_Å": 0.83, "eV_against_the_top_on_the_structures_mesh": -0.39}, "inner": {"is": "shallow", "depth_Å": 1.84, "eV_against_the_top_on_the_structures_mesh": -1.22}}}, "from the shallow state to the deep state": {"route": "PET-MAD's route has 2 saddles, of which DFT tried the highest 2.", "inward": {"no_single_barrier_or_rate": "In rev-vdW-DF2 on the structures' mesh, the route passes a minimum 0.43 eV under this state, at a depth of 3.9 Å, from which it has to climb 0.90 eV. That minimum would hold the atom, and the top's height wouldn't give the time that this way takes.", "top_over_this_state_eV": {"rev-vdW-DF2": 0.52, "RPBE": 0.45, "BEEF-vdW": 0.45, "r²SCAN+rVV10": 0.49, "range": "0.07 eV, 15% of their mean size"}}, "outward": {"barrier_eV": {"rev-vdW-DF2": 1.1, "RPBE": 0.96, "BEEF-vdW": 1.0, "r²SCAN+rVV10": 1.06, "range": "0.14 eV, 14% of their mean size"}, "rev-vdW-DF2_zero_point_change_to_the_top_eV": -0.02, "rev-vdW-DF2_prefactor_at_300_°C_per_s": "6.0e+12", "log10_rate_constant_per_s": {"rev-vdW-DF2": [1.2, 3.2, 4.7], "RPBE": [2.7, 4.5, 5.7], "BEEF-vdW": [2.3, 4.1, 5.4], "r²SCAN+rVV10": [1.6, 3.6, 5.0], "range": [1.5, 1.3, 1.0]}}, "top_in_rev-vdW-DF2": {"depth_Å": 2.78, "height_over_the_clean_face's_outermost_atoms_Å": -3.1, "nearest_neighbours_Å": {"Si": [1.75], "Sc": [2.01, 2.09, 2.09]}, "bader_charge_e": -1.89, "largest_move_of_a_film_atom_Å": 0.34, "strain_energy_of_the_film_without_its_guests_on_the_structures_mesh_eV": 0.47, "wavenumbers_cm-1": "408 558", "it_and_its_neighbours_Å": "N 0.00 0.00 -3.10; Si 1.13 0.00 -1.77; Sc 0.98 0.00 -4.86; Sc -0.97 -1.78 -2.61; Sc -0.97 1.78 -2.61"}, "minima_on_its_two_sides_in_rev-vdW-DF2": {"outer": {"is": "deep", "depth_Å": 3.85, "eV_against_the_top_on_the_structures_mesh": -0.9}, "inner": {"is": "deep", "depth_Å": 2.63, "eV_against_the_top_on_the_structures_mesh": -0.46}}}}, "doubts": ["Some of these results are doubtful; see the notes after them."], "notes_on_the_results": {"doubts": ["The state on the face may be a magnet, as its test with spin gave no usable energy.", "The deep state may be a magnet, as its test with spin gave no usable energy."]}, "run_times": ["rev-vdW-DF2 single points on a crystal at several volumes in VASP (4 atoms): 665 s on 16 vCPUs (AMD EPYC).", "RPBE single points on a crystal at several volumes in VASP (4 atoms): 237 s on 16 vCPUs (AMD EPYC).", "BEEF-vdW single points on a crystal at several volumes in VASP (4 atoms): 801 s on 16 vCPUs (Intel Xeon).", "r²SCAN+rVV10 single points on a crystal at several volumes in VASP (4 atoms): 716 s on 16 vCPUs (Intel Xeon).", "a search with the learned potential PET-MAD, 6 runs (48 to 49 atoms): 3 to 1,227 s each on 16 vCPUs (AMD EPYC, Intel Xeon).", "rev-vdW-DF2 relaxation of a slab in VASP, with the learned potential PET-MAD choosing the steps, 14 runs (48 to 49 atoms): 404 to 1,399 s each on 16 vCPUs (AMD EPYC, Intel Xeon).", "rev-vdW-DF2 single point on a slab in VASP, with Bader's charges by critic2, 7 runs (48 to 49 atoms): 296 to 589 s each on 16 vCPUs (AMD EPYC, Intel Xeon).", "RPBE, BEEF-vdW and r²SCAN+rVV10 single points on a slab in VASP, 6 runs (48 to 49 atoms): 854 to 3,545 s each on 16 vCPUs (AMD EPYC, Intel Xeon).", "rev-vdW-DF2 test for spin in VASP (48 atoms): 1,075 s on 16 vCPUs (Intel Xeon).", "rev-vdW-DF2 test for spin, force constants of a guest, and single point without it in VASP, 5 runs (49 atoms): 1,239 to 7,679 s each on 16 vCPUs (AMD EPYC).", "rev-vdW-DF2 search for a saddle in VASP, with the learned potential PET-MAD choosing the steps, 5 runs (49 atoms): 895 to 2,441 s each on 16 vCPUs (AMD EPYC, Intel Xeon).", "rev-vdW-DF2 band between two minima in VASP, with the learned potential PET-MAD choosing the steps, 3 runs (49 atoms): 6,835 to 12,847 s each on 32 vCPUs (AMD EPYC).", "rev-vdW-DF2 relaxations from a saddle's two sides in VASP, with the learned potential PET-MAD choosing the steps (49 atoms): 2,803 s on 16 vCPUs (Intel Xeon).", "rev-vdW-DF2 relaxation of a molecule, and its single points in four functionals, in VASP, 2 runs (2 to 4 atoms): 132 to 197 s each on 16 vCPUs (AMD EPYC, Intel Xeon)."]}